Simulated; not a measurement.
{"property": "energy of a planar fault in a random alloy", "host": "ZnO", "host_structure": "wurtzite", "alloy": "Zn(1−x)Cd(x)O at x = 0.083", "fault": "I2 stacking fault on (0 0 0 1)", "series": ["The I2 stacking fault on (0 0 0 1) in wurtzite Zn(1−x)Cd(x)O", "The I2 stacking fault on (0 0 0 1) in wurtzite ZnO with a guest on a twelfth of the sites of Zn"], "definition": "The energy is the excess over the same cell before it slips, for each unit of area. It's the mean over six planes, each slipped in turn in its three directions, with no atoms changing places, and so with no segregation. The alloy is taken as random, in the host's structure, and needn't be stable so.", "method": "r²SCAN, with plane waves and PAW, in a leaning periodic cell of 144 atoms with no vacuum, and one fault in its 16 Å. The cell is a special quasirandom one of our own making, with as many guests in each plane, annealed so that their pairs, and the changes in those on slipping, are near a random alloy's. Its volume and c/a and atoms were relaxed. After each slip the atoms and the cell's height relaxed again. The plane waves faded out smoothly about a cutoff of 540 eV, with Gaussian smearing of 0.02 eV, and energies are taken to zero width. It was relaxed on 2×2×1 k-points, and its energy is on 3×3×2. The DFT code's search for lower electronic states ran on each final structure, and included magnetic ones. HSE06 and PBEsol repeated every slip as single points on r²SCAN's structures, at 510 and 510 eV. The structures were scaled by 0.999 for PBEsol, which brings the pure host to that functional's own volume. HSE06 took the coarser mesh, and its energies add r²SCAN's change from that to the finer one. There is no spin–orbit coupling, and no vibration or temperature. r²SCAN took 3 such cells, from different seeds, and the energy is their mean. The other methods took the first alone, and add r²SCAN's change from that to the mean. The details below are the first's.", "known_errors": "The changes from the pure host missed their check against six measured alloys, of Cu, Ag, Ni and Ge. All fell, as measured, but five fell too far, and the median error was 91% (19 mJ/m²). In Cu that can take the energy below zero, where the measured ones stay positive. The one semiconductor was GeSi, whose measured change is within its own error. Real alloys needn't be random. Denser k-meshes moved three metallic alloys' energies by about 2 mJ/m² or less, which is up to a third of a small one. Six pure metals in this short cell were within 3 mJ/m² of their own records, which is 16% for Ag. Dilute cells from different seeds can be alike, and then understate the error.", "fault_energy_mJ_per_m2": {"r2SCAN": 70.5, "HSE06": 82.7, "PBEsol": 55.8}, "agreement": "The methods agree on the sign. They span 26.9, or 39% of their mean size.", "by_cell_r2SCAN_mJ_per_m2": [72.9, 70.6, 67.9], "by_slip_mJ_per_m2": {"r2SCAN": [70.2, 71.3, 72.9, 69.9, 62.8, 77.0, 77.7, 68.0, 62.4, 71.4, 67.9, 70.6, 75.4, 78.0, 80.4, 76.2, 79.6, 80.8], "HSE06": [82.5, 83.8, 85.7, 82.2, 74.6, 89.0, 89.8, 80.6, 74.3, 84.5, 80.4, 83.2, 87.6, 90.4, 92.1, 88.3, 91.9, 92.5], "PBEsol": [55.8, 56.8, 58.2, 55.7, 49.3, 62.1, 62.6, 54.1, 48.9, 56.9, 53.7, 56.1, 60.2, 62.9, 64.6, 60.9, 64.1, 65.1]}, "standard_deviation_of_single_slips_r2SCAN_mJ_per_m2": 5.6, "at_the_fault_r2SCAN": {"on_the_coarser_mesh_mJ_per_m2": 73.3, "expansion_along_the_normal_ang": 0.025, "bonds_across_a_plane": {"Cd–O": {"count": 3.0, "mean_ang": 2.172}, "O–Zn": {"count": 33.0, "mean_ang": 1.976}}}, "before_the_slip_r2SCAN": {"a_ang": 3.266, "c_ang": 5.25, "a_over_the_host's": 1.0094, "bonds_in_the_cell": {"Cd–O": {"count": 24.0, "mean_ang": 2.175}, "O–Zn": {"count": 264.0, "mean_ang": 1.975}}, "mean_bader_charges_e": {"Zn": 1.29, "Cd": 1.22, "O": -1.28}, "cell_ang": [[9.799, -5.657, 0.0], [0.0, 11.314, 0.0], [0.0, 0.0, 15.752]], "atoms_ang": ["Zn 1.721 0.925 0.258", "Zn 3.284 3.794 0.315", "Zn 4.910 0.967 0.380", "Zn 6.503 3.730 0.311", "Zn 8.160 0.951 0.293", "Zn 0.007 9.370 0.338", "Zn 1.628 6.614 0.306", "Zn 3.245 -1.901 0.363", "Zn 4.843 6.608 0.317", "Zn 6.515 -1.855 0.338", "Cd 8.135 -4.739 0.246", "Zn 0.033 3.859 0.302", "O 1.810 0.846 2.234", "O 3.280 3.770 2.299", "O 4.935 0.942 2.363", "O 6.503 3.755 2.288", "O 8.162 1.001 2.274", "O -0.007 9.433 2.321", "O 1.632 6.658 2.282", "O 3.281 -1.910 2.346", "O 4.862 6.587 2.298", "O 6.526 -1.901 2.325", "O 7.999 -4.811 2.415", "O 0.005 3.969 2.280", "Zn 3.306 1.895 2.946", "Zn 4.907 4.717 2.936", "Zn 6.547 1.901 2.948", "Zn 8.130 4.640 2.975", "Zn -0.002 7.544 2.941", "Zn 1.645 -0.977 2.943", "Zn 3.263 7.534 2.949", "Zn 4.896 -0.945 2.946", "Zn 6.453 -3.769 2.979", "Zn 8.115 -0.871 2.891", "Cd 0.033 1.884 2.910", "Zn 1.692 4.788 2.893", "O 3.240 1.898 4.937", "O 4.932 4.728 4.920", "O 6.522 1.925 4.924", "O 8.153 4.664 4.950", "O 0.001 7.531 4.928", "O 1.620 -0.966 4.930", "O 3.289 7.539 4.924", "O 4.871 -0.931 4.953", "O 6.521 -3.776 4.960", "O 8.008 -0.833 4.855", "O 0.005 1.718 5.086", "O 1.789 4.815 4.855", "Zn 1.679 0.884 5.631", "Zn 3.310 3.788 5.544", "Zn 4.901 0.970 5.510", "Zn 6.521 3.777 5.591", "Zn 8.138 0.995 5.562", "Zn -0.009 9.415 5.559", "Zn 1.653 6.641 5.566", "Zn 3.250 -1.904 5.520", "Zn 4.893 6.594 5.577", "Zn 6.505 -1.890 5.546", "Zn 8.114 -4.780 5.586", "Cd -0.003 3.828 5.572", "O 1.653 0.924 7.632", "O 3.269 3.829 7.525", "O 4.917 1.106 7.479", "O 6.533 3.804 7.569", "O 8.158 0.936 7.544", "O -0.051 9.391 7.542", "O 1.604 6.574 7.546", "O 3.135 -1.989 7.486", "O 4.900 6.606 7.560", "O 6.679 -1.968 7.516", "O 8.166 -4.757 7.573", "O 0.036 3.773 7.748", "Zn 3.276 1.958 8.141", "Zn 4.903 4.726 8.189", "Zn 6.562 1.928 8.173", "Zn 8.166 4.701 8.217", "Zn -0.009 7.521 8.185", "Zn 1.578 -0.997 8.145", "Zn 3.239 7.489 8.173", "Cd 4.888 -0.937 8.214", "Zn 6.554 -3.814 8.192", "Zn 8.190 -0.925 8.223", "Zn -0.026 1.861 8.193", "Zn 1.669 4.728 8.244", "O 3.417 1.994 10.105", "O 4.926 4.733 10.169", "O 6.584 1.907 10.154", "O 8.174 4.717 10.205", "O -0.006 7.497 10.169", "O 1.618 -1.128 10.106", "O 3.262 7.487 10.154", "O 4.885 -0.940 10.419", "O 6.510 -3.782 10.181", "O 8.149 -0.910 10.198", "O -0.149 1.947 10.174", "O 1.651 4.708 10.223", "Cd 1.663 0.925 10.805", "Zn 3.306 3.817 10.831", "Zn 4.958 1.011 10.811", "Zn 6.532 3.777 10.798", "Zn 8.164 0.948 10.838", "Zn -0.024 9.368 10.799", "Zn 1.625 6.593 10.822", "Zn 3.233 -1.974 10.820", "Zn 4.891 6.596 10.807", "Zn 6.576 -1.914 10.813", "Zn 8.122 -4.723 10.855", "Zn -0.016 3.803 10.802", "O 1.661 0.926 12.997", "O 3.273 3.809 12.810", "O 4.909 1.141 12.767", "O 6.523 3.798 12.779", "O 8.157 0.944 12.823", "O -0.016 9.396 12.777", "O 1.605 6.580 12.800", "O 3.099 -1.993 12.779", "O 4.880 6.598 12.792", "O 6.700 -1.966 12.769", "O 8.193 -4.734 12.863", "O 0.034 3.773 12.799", "Zn 3.281 1.954 13.482", "Zn 4.909 4.725 13.440", "Zn 6.561 1.938 13.453", "Zn 8.171 4.670 13.397", "Zn -0.001 7.533 13.437", "Zn 1.574 -0.988 13.486", "Zn 3.234 7.487 13.453", "Cd 4.891 -0.936 13.404", "Zn 6.519 -3.801 13.406", "Zn 8.219 -0.939 13.447", "Zn 0.018 1.916 13.460", "Zn 1.642 4.717 13.435", "O 3.328 1.923 15.455", "O 4.914 4.731 15.427", "O 6.522 1.859 15.428", "O 8.165 4.506 15.362", "O 0.000 7.511 15.417", "O 1.615 -0.975 15.464", "O 3.236 7.557 15.430", "O 4.862 -0.914 15.599", "O 6.356 -3.672 15.365", "O 8.156 -0.941 15.436", "O 0.150 1.990 15.448", "O 1.677 4.747 15.422"]}, "run_times": ["r²SCAN relaxation of the perfect crystal, in the DFT code (4 atoms): 13 s on 8 vCPUs (AMD EPYC).", "r²SCAN relaxation and single point of the perfect alloy, in the DFT code, 3 runs (144 atoms): 554 to 876 s each on 16 vCPUs (AMD EPYC, AMD EPYC 9755).", "r²SCAN relaxation and single point of the alloy, slipped on one plane, in the DFT code, 54 runs (144 atoms): 324 to 2,588 s each on 16 vCPUs (AMD EPYC, AMD EPYC 9755, Intel Xeon, Intel Xeon 6975P-C).", "HSE06 single points on r²SCAN's structures, in the DFT code (144 atoms): 222 s on one H100.", "PBEsol search for the perfect crystal's volume, in the DFT code (4 atoms): 4 s on 8 vCPUs (AMD EPYC).", "PBEsol single points on r²SCAN's structures, in the DFT code, 19 runs (144 atoms): 233 to 1,026 s each on 16 vCPUs (AMD EPYC, AMD EPYC 9755, Intel Xeon, Intel Xeon 6975P-C)."]}